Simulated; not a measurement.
{"formula": "BiVO4", "space_group": "Pbcn", "property": "point defect", "of": {"defect": "N on O's site", "site": ["O", "8d", 0.1467, 0.3076, 0.0436]}, "method": {"name": "HSE06 supercell at one k-point, with the atoms held where r²SCAN left them after a search in PBEsol, and corrected for its size", "program": "VASP 6.6.1, with our DFT code for the band gap and the permittivities, and pydefect 0.10.1 for the correction", "known_error": "Only two deep acceptors' levels were checked, which were 0.06 and 0.13 eV deeper than measured."}, "notes": ["Only the nearest neighbours are listed, so longer bonds may be left out.", "In such a compound of Bi and V, HSE06's gap may be too wide as well as too narrow, and the levels' depths err with it.", "The remaining notes are on the crystal's structure and ground state.", "A real form can lie above another if it is made at high pressure or temperature. DFT can also misrank two forms, as r²SCAN puts rutile above anatase, and hcp Co above bcc.", "With spin–orbit coupling a gap in r²SCAN is usually too narrow, so it needn't be nearer the real one than the gap without."], "caution": "Some of these results are doubtful; see the notes after them.", "structure": {"cell": {"a": 5.023, "b": 11.979, "c": 5.307}, "sites": [["Bi", "4c", 0, 0.1148, 0.25], ["V", "4c", 0, 0.3935, 0.25], ["O", "8d", 0.1467, 0.3076, 0.0436], ["O", "8d", 0.2442, 0.0343, 0.9154]], "relaxed_in": "r²SCAN", "starting_structure": "a measured one from the Crystallography Open Database"}, "values": {"host_band_gap_eV": 3.73, "stable_charges": null, "transition_levels": [{"charges": "+3/+2", "above_valence_band_eV": 1.48, "below_conduction_band_eV": 2.25}, {"charges": "+2/-1", "above_valence_band_eV": null, "below_conduction_band_eV": null}]}, "ground_state": {"method": "r²SCAN", "program": "our DFT code", "energy_above_hull_meV_per_atom": 8, "magnetic_order": "none"}, "notes_on_the_results": {"notes": ["Charges from +3 to −1 were calculated, in a supercell of 96 atoms whose images lie 10.6 Å apart. There, at one mean-value k-point, away from Γ, VASP relaxed 19 defect structures with PBEsol, and then, with r²SCAN, the best at each charge that the defect held. A relaxation stops, often at its first step in the second functional, once it is predicted to gain under 4 meV more in the first or 8 meV in the second, and that gain is counted. One that runs out of steps may have up to 50 meV left. The size correction (after Kumagai and Oba) uses a static permittivity taken as 34 to 189 by axis. In our DFT code's perturbation theory with r²SCAN a polar vibration is too near zero in frequency to fix the permittivity, and that vibration is taken as real and very soft. Of two sites it is on the one that is lowest at a charge of −1, by 0.04 eV in PBEsol. Its other charges were started only there, and on another site its levels may differ.", "VASP then ran HSE06 on six of the defect's structures and on the perfect cell, with the atoms held. Those are the states that were stable in r²SCAN or might become so, and the hybrid hasn't tested any other charge. The valence-band top is the perfect cell's highest level, moved by r²SCAN's step from its k-point to the true top, and the gap of 3.7 eV is HSE06's by our DFT code. These values leave out spin–orbit coupling, which narrows the ground state's gap by 0.16 eV.", "The study in r²SCAN has these doubts. The closed shell at a charge of +1 came out unstable beside a stable open one, from whose structure it wasn't started. So a lower form or spin of it may have been missed, and its energy and levels aren't settled. The hybrid ran only on its structures, so a level beside a charge of +1 isn't settled here either.", "As the Fermi level rises through the gap, the defect's charge seems to go from +3 to +2, then −1. (+3/+2) lies 1.48 eV above the valence-band top and 2.25 eV below the conduction-band bottom. (+2/−1) isn't settled, and came out 1.65 eV above the valence-band top and 2.08 eV below the conduction-band bottom. It takes more than one electron at once (negative U), and there the charge +1 lies 0.57 eV higher and 0 lies 0.66 eV higher.", "Counting from the valence-band top, the study from r²SCAN's energies, in the same gap, has (+3/+2) at 1.39 eV; (+2/−1) at 1.55 eV. Not all of that study's levels are settled.", "At a charge of −1, it has 1 V at 1.70 Å, where O had 1 V at 1.67 Å. At a charge of +2, with one unpaired electron and 85% of the atoms' spin on one N and one O, it has 1 O at 1.33 Å and 1 V at 1.84 Å, where O had 1 V at 1.67 Å, and lies 0.7 Å off the site. At a charge of +3, it has 1 O at 1.21 Å, where O had 1 V at 1.67 Å (of which 1 V is now 1.92 Å away), and lies 1.5 Å off the site, and one V atom has moved 1.0 Å away from the defect's site.", "At a charge of +3, HSE06 leaves a force of 1.3 eV/Å, net of any in the perfect cell, on an atom, so that state might gain up to some tenths of an eV by relaxing.", "The remaining notes are on the crystal's structure and ground state.", "The crystal lies 8 meV per atom above another structure of this formula, one from the Materials Project in space group I4_1/a.", "Without spin–orbit coupling, a wide gap in r²SCAN of an oxide of Bi is typically within about 10% of the measured edge of absorption."]}, "run_times": {"this_property": ["Our DFT code, r²SCAN single point (24 atoms, 32 k-points): 13 s on 4 vCPUs (Intel Xeon 6975P-C).", "Our DFT code, HSE06 single point with band energies (24 atoms, 36 k-points, bands at 6 k-points): 3.5 min on 16 vCPUs (AMD EPYC).", "Our DFT code, r²SCAN single point with band energies (24 atoms, 64 k-points, bands at 4 k-points): 14 s on 4 vCPUs (AMD EPYC 9R45).", "Our DFT code, r²SCAN DFPT Γ-point phonons, permittivity and Born charges with their ground state (24 atoms, 48 k-points, further k-points of its own for the field's response): 6.5 min on 16 vCPUs (Intel Xeon).", "Our DFT code, r²SCAN DFPT Γ-point phonons with their ground state (24 atoms, 192 k-points): 4.4 min on 16 vCPUs (Intel Xeon).", "pydefect, finite-size charge corrections, 31 runs: 2 to 5 s each on 4 vCPUs, summing to 86 s.", "Its runs, timed or not, include those on the perfect crystal, and the semilocal search for the defect's structures."]}}